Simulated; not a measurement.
{"formula": "Mn3InC", "space_group": "Pm-3m", "property": "Bader charges", "method": {"name": "r²SCAN, with Bader's analysis of the density", "program": "our DFT code", "known_error": "In our tests on over 100 crystals, our DFT code's and VASP's mean charges of an element differed by 0.01 e in the median, and by about 0.3 e at most, in perchlorates, where our DFT code's match a calculation with all the electrons."}, "notes": ["Sites are numbered by element in the order of the structure's list, and are given only where an element's atoms differ by 0.05 e or more.", "A range is over the atoms of one site, which the magnetic order or its distortion makes unlike.", "A Bader charge is not an oxidation state: in a salt it's usually smaller, and in an alloy it also counts how the atoms share the space.", "Our own script averages the atoms' charges, and gives any maximum of the density on a bond between two like atoms of a non-metal or metalloid to those atoms.", "Electrons between the atoms, as in an electride, count as an atom's unless the density has a maximum there.", "The remaining notes are on the crystal's structure and ground state.", "r²SCAN can give a metal moments that are too large, or that the real one lacks, and can choose the wrong order.", "r²SCAN's large moments on Mn made several metals' volumes over 5% too large in our tests."], "caution": "The crystal's structure or ground state is in some doubt; see the notes after the results.", "values": {"mean_charges_e": {"Mn": 0.69, "In": -0.37, "C": -1.71}, "charges_of_unlike_sites_e": {"Mn": {"from": 0.66, "to": 0.71}}, "mean_basin_volumes_Å3": {"Mn": 11.9, "In": 21.2, "C": 11.3}}, "structure": {"cell": {"a": 4.085}, "sites": [["Mn", "3c", 0, 0.5, 0.5], ["In", "1a", 0, 0, 0], ["C", "1b", 0.5, 0.5, 0.5]], "relaxed_in": "r²SCAN", "starting_structure": "a calculated one from the Materials Project"}, "ground_state": {"method": "r²SCAN", "program": "our DFT code", "energy_above_hull_meV_per_atom": 0, "magnetic_order": "antiferromagnetic", "kind_of_order_is_decided_in_this_method": false}, "notes_on_the_results": {"notes": ["The remaining notes are on the crystal's structure and ground state.", "The magnetic order is undecided, since the lowest states are too close to rank with confidence.", "In its magnetic order, a distortion strains the crystal by up to 1.9% and shifts atoms by up to 0.02 Å, which is averaged out in the structure that is given."]}, "run_times": {"this_property": ["Our DFT code, r²SCAN single point with Bader charges (10 atoms, 864 k-points, spin-polarised): 29 s on 16 vCPUs (AMD EPYC)."]}}